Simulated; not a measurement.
{"title": "Cl(g) + H* → HCl(g), at a surface Ge atom on H-covered Ge(110)", "sort": "abstraction by a radical", "process": "epitaxy on Ge from the vapour, or its doping, pretreatment or contamination", "equation": "Cl(g) + H* → HCl(g)", "surface": "H-covered Ge(110): unreconstructed. Each dangling bond bears H. The site is a surface Ge atom. In the equation, * marks a group on the surface.", "molecules": ["atomic chlorine"], "series": [{"series": "abstraction by a radical, as the reaction changes (crystal: Ge; face: (110); cover of the other sites: H; at a surface Ge atom)", "what_changes": "the reaction", "here": "Cl(g) + H* → HCl(g)"}, {"series": "abstraction by a radical, as the crystal changes (reaction: Cl(g) + H* → HCl(g); face: (110); cover of the other sites: H)", "what_changes": "the crystal", "here": "Ge, at a surface Ge atom"}, {"series": "abstraction by a radical, as the face changes (reaction: Cl(g) + H* → HCl(g); crystal: Ge; cover of the other sites: H; at a surface Ge atom)", "what_changes": "the face", "here": "(110)"}], "method": {"slab": "The slab has 5 atomic layers, and was built at the bulk's r²SCAN+rVV10 lattice constants. Its lowest layer is held, as is the underside's ending of H. The top's reconstruction and cover were chosen, and weren't tested against others. For this record DFT relaxed all but the 24 held atoms of the slab's 84 (Ge₆₀H₂₄), in a periodic cell of 12.00 by 11.31 Å at 90° (1.36 nm²) that is 27.5 Å high.", "dft": "Plane-wave PAW DFT in our DFT code, with a cutoff of 510 eV (around which the plane waves fade out), a 2×2 mesh of k-points shifted from Γ by 0.5 and 0.5 of a step, Gaussian smearing of 0.02 eV and a dipole correction. Each gas is one molecule in a box, at the same cutoff. Structures were converged on r²SCAN+rVV10's own forces, to 0.03 eV/Å unless a doubt says otherwise, by our optimiser, in which a learned potential only chooses the next point. Each energy is then a single point with a search for lower electronic states, magnetic ones included. The values in HSE06-D3(BJ), rev-vdW-DF2 and RPBE are such single points on r²SCAN+rVV10's structures, and not those methods' own minima or saddles. RPBE has no dispersion term, so can put a state that dispersion binds, as it does a large adsorbed molecule, far too high.", "search": "Paths were searched with the potential PET-MAD (PET-MAD-S 1.6, learned from r²SCAN without spin), with D3(BJ) added. From 1 choice of reacting atoms it relaxed 124 poses with the bonds half made, tried to climb from 5 of them to saddles, and drove the bonds from 10 other starts, and found 11 paths, repeats included. One of the lowest paths was then tried in DFT. A lower path, or another reaction altogether, may exist. Any barrier between the gas and the path's start wasn't searched for in DFT.", "clusters": "A value “on a cluster” is the slab's in HSE06-D3(BJ), plus the named method's less HSE06-D3(BJ)'s on H10ClGe4, which is cut from each structure around the reacting atoms, with H on its 7 cut bonds. A gas is its own cluster. Those runs are our DFT code's, all-electron and scalar-relativistic, with the functionals in x2c-TZVPPall with added diffuse functions, and with no counterpoise correction. CCSD(T) is on restricted Hartree–Fock orbitals, with a frozen core and frozen natural orbitals, in x2c-TZVPPall, and MP2 adds the step to x2c-QZVPPall with diffuse functions, without extrapolating. Whatever the cluster leaves out, such as most of a molecule's binding by dispersion, stays the hybrid's. As a test of the cut, the change from r²SCAN+rVV10 to HSE06-D3(BJ) in the reaction energy differs by 0.00 eV between cluster and slab, or 0% of that value.", "zero_point_terms": "They are harmonic, from the vibrations of 8 atoms at and around the reacting bonds, with all the others held. Each is for r²SCAN+rVV10's own states, and needn't suit a method whose value is between others.", "warnings": "The optimiser's points go through the program's interface for dynamics, which can warn of a trajectory's energy whenever the search jumps to an unrelated structure. A real change of electronic state at a given structure shows against its single point, and is then listed as a doubt."}, "known_errors": ["This sort of step missed our check against measurements. Against 3 measured activation energies for an H atom to take hydrogen from silicon or diamond, with zero-point terms added and the lowest of our mechanisms for each, r²SCAN+rVV10 was off by 0.15 eV on average (131% of their mean size), and too low in each. Most of that error is diamond's, as silicon has almost no barrier.", "In 94 random steps of this kind, a second search with two to four times the tries found a path more than 0.1 eV lower, or one with no barrier, in 6, where barriers averaged 1.0 eV. Six slower ones hadn't ended, and neither search can find a mechanism that wasn't among its routes.", "On our structures, mostly of non-metals, VASP's single points repeated 133 of r²SCAN+rVV10's barriers to 0.008 eV on average (1% of their mean size), and 159 reaction energies to 0.012 eV (1%). A finer k-mesh moved such values by under 0.01 eV on average (under 1%), and by 0.17 eV at most.", "Energies are electronic ones, extrapolated to no smearing, with no zero-point, thermal or entropy terms and no spin–orbit coupling. They hold for this slab and coverage, and the slab's size wasn't varied for this case."], "reacting_bonds": {"site_and_mechanism": "the radical bonds to the H atom", "bonds_to_form": ["Cl85–H83"], "bonds_to_break": ["Ge8–H83"]}, "outcome": "No barrier was found along this path. DFT followed it downhill to the reacted state. It starts 0.46 eV below the reactants apart, with the gas's nearest atom 3.2 Å from one of the surface's. The path's largest rise is from the path's end to the products apart.", "values": [{"quantity": "barrier from the path's start to its end", "definition": "No saddle was found, in r²SCAN+rVV10. The other methods didn't test that.", "eV": {"r²SCAN+rVV10": 0.0}}, {"quantity": "largest rise", "definition": "Each method's own largest rise from one state to a later one, between the reactants and the products, among the states that it calculated. In r²SCAN+rVV10 it's from the path's end to the products apart.", "eV": {"r²SCAN+rVV10": 0.22, "CCSD(T) on a cluster": 0.17, "HSE06-D3(BJ)": 0.26, "rev-vdW-DF2": 0.22, "RPBE": 0.01, "ωB97M-V on a cluster": 0.17}, "agreement": "The slab's 3 methods with dispersion span 0.04 eV, or 18% of r²SCAN+rVV10's value.", "zero_point_term_to_add_eV": {"r²SCAN+rVV10": -0.02}}, {"quantity": "reaction energy", "definition": "The energy of the products apart less that of the reactants apart. It's negative where the step releases energy. The surface after was relaxed from this path's end, and may not be in its lowest form.", "eV": {"r²SCAN+rVV10": -1.43, "CCSD(T) on a cluster": -1.28, "HSE06-D3(BJ)": -1.41, "rev-vdW-DF2": -1.55, "RPBE": -1.56, "ωB97M-V on a cluster": -1.38}, "agreement": "The slab's 3 methods with dispersion agree on the sign, and span 0.14 eV, or 10% of r²SCAN+rVV10's value. RPBE, without dispersion, has the same sign as r²SCAN+rVV10.", "zero_point_term_to_add_eV": {"r²SCAN+rVV10": -0.02}}, {"quantity": "reaction energy before anything leaves", "definition": "The energy of the path's end less that of the reactants apart.", "eV": {"r²SCAN+rVV10": -1.65, "CCSD(T) on a cluster": -1.45, "HSE06-D3(BJ)": -1.66, "rev-vdW-DF2": -1.77, "RPBE": -1.56, "ωB97M-V on a cluster": -1.55}, "agreement": "The slab's 3 methods with dispersion agree on the sign, and span 0.12 eV, or 7% of r²SCAN+rVV10's value. RPBE, without dispersion, has the same sign as r²SCAN+rVV10.", "zero_point_term_to_add_eV": {"r²SCAN+rVV10": 0.0}}, {"quantity": "desorption energy of what leaves", "definition": "The energy of the products apart less that of the path's end. It includes the surface's relaxation afterwards, and no barrier to it was searched for.", "eV": {"r²SCAN+rVV10": 0.22, "CCSD(T) on a cluster": 0.17, "HSE06-D3(BJ)": 0.26, "rev-vdW-DF2": 0.22, "RPBE": 0.01, "ωB97M-V on a cluster": 0.17}, "agreement": "The slab's 3 methods with dispersion agree on the sign, and span 0.04 eV, or 18% of r²SCAN+rVV10's value.", "zero_point_term_to_add_eV": {"r²SCAN+rVV10": -0.02}}], "states": {"about": "All of these are r²SCAN+rVV10's, unless a key names another method. An atom's number is its place in the cell, and a bonded neighbour is any atom within about 1.3 times the sum of the covalent radii, which at a saddle can be a mere contact. Energies count from the surface before the step, with any arriving gas far away. Stiff vibrations are the harmonic ones above 1300 cm⁻¹, of the atoms around the reacting bonds alone. Bader's charges are left out where their basins were doubtful, and on a slab with covalent bonds between like atoms, where their signs can mislead. Löwdin's are on another scale, and are too positive by the electrons that their orbitals miss, as their mean shows. Atoms' moments are Hirshfeld's. A slab's gap and edges are those of the whole thin slab at its k-points, surface states and underside included, so they aren't the material's own. Those points omit Γ, so they can overstate even the slab's gap, and serve only to compare states. Where a molecule has no bound empty level, its LUMO is a state of its box. The dipole is the whole cell's, and is positive where its positive end is on top.", "in_order": [{"state": "the surface before the step", "is": "a minimum", "lengths_Å": {"Ge8–H83": 1.54}, "stiff_vibrations_per_cm": [2039, 2039, 2045], "bonded_neighbours_Å": {"Ge8": "H83 1.54, Ge5 2.43, Ge4 2.43, Ge20 2.44", "H83": "Ge8 1.54"}, "loewdin_charges_e": {"Ge8": 0.09, "H83": -0.02, "mean of all atoms": 0.03}, "gap_eV": {"r²SCAN+rVV10": 2.12, "HSE06-D3(BJ)": 2.48}, "band_edges_from_the_vacuum_eV": {"r²SCAN+rVV10": {"highest_filled": -4.96, "lowest_empty": -2.84}, "HSE06-D3(BJ)": {"highest_filled": -5.13, "lowest_empty": -2.65}}, "dipole_e_Å": 0.01}, {"state": "the arriving gas", "is": "an atom of Cl", "bonded_neighbours_Å": {"Cl85": "none"}, "loewdin_charges_e": {"Cl85": 0.01, "mean of all atoms": 0.01}, "moments_muB": {"molecule": 1.0, "Cl85": 1.0}}, {"state": "the path's start", "is": "no minimum, but the point from which DFT's free relaxation began, as the potential's search placed it", "energy_eV": -0.46, "lengths_Å": {"Cl85–H83": 3.24, "Ge8–H83": 1.54}}, {"state": "the path's end", "is": "a minimum", "energy_eV": -1.65, "lengths_Å": {"Cl85–H83": 1.32, "Ge8–H83": 2.35}, "stiff_vibrations_per_cm": [2046, 2049, 2395], "bonded_neighbours_Å": {"Ge8": "Ge4 2.43, Ge5 2.43, Ge20 2.43", "H83": "Cl85 1.32", "Cl85": "H83 1.32"}, "loewdin_charges_e": {"Ge8": 0.0, "H83": 0.21, "Cl85": -0.22, "mean of all atoms": 0.03}, "moments_muB": {"cell": 1.0, "Ge8": 0.43}, "gap_eV": {"r²SCAN+rVV10": 0.68, "HSE06-D3(BJ)": 0.99}, "dipole_e_Å": -0.28}, {"state": "the surface after the step", "is": "a minimum", "stiff_vibrations_per_cm": [2038, 2041], "bonded_neighbours_Å": {"Ge8": "Ge4 2.43, Ge5 2.43, Ge20 2.44"}, "loewdin_charges_e": {"Ge8": 0.01, "mean of all atoms": 0.03}, "moments_muB": {"cell": 1.0, "Ge8": 0.53}, "gap_eV": {"r²SCAN+rVV10": 0.82, "HSE06-D3(BJ)": 1.15}, "band_edges_from_the_vacuum_eV": {"r²SCAN+rVV10": {"highest_filled": -4.87, "lowest_empty": -4.05}, "HSE06-D3(BJ)": {"highest_filled": -5.02, "lowest_empty": -3.87}}, "dipole_e_Å": -0.02}, {"state": "the leaving gas", "is": "a molecule of HCl", "lengths_Å": {"Cl85–H83": 1.28}, "stiff_vibrations_per_cm": [2971], "bonded_neighbours_Å": {"H83": "Cl85 1.28", "Cl85": "H83 1.28"}, "loewdin_charges_e": {"H83": 0.28, "Cl85": -0.19, "mean of all atoms": 0.05}, "homo_lumo_gap_eV": {"r²SCAN+rVV10": 7.77, "HSE06-D3(BJ)": 8.29}}]}, "structures": {"about": "Positions in Å of the reacting groups and the atoms that hold them, with the vacuum along +z. The slab is periodic in its plane, so two bonded atoms may be printed a cell apart. The minima and saddles are r²SCAN+rVV10's.", "the path's start": "Ge4 2.00 4.27 15.22; Ge5 5.99 4.27 15.22; Ge8 4.00 5.66 15.24; Ge20 4.00 7.06 13.25; H83 4.00 6.54 16.50; Cl85 3.96 6.60 19.73", "the path's end": "Ge4 2.00 4.26 15.20; Ge5 6.00 4.26 15.20; Ge8 4.00 5.63 15.18; Ge20 4.00 7.08 13.23; H83 4.00 6.86 17.19; Cl85 4.00 7.47 18.36"}, "run_times": ["relaxations with the learned potential PET-MAD and D3(BJ) (84 atoms): 24 s on 8 vCPUs (AMD EPYC).", "search for the step's paths with the learned potential PET-MAD and D3(BJ) (85 atoms): 701 s on 16 vCPUs (AMD EPYC).", "r²SCAN+rVV10 relaxation in our DFT code, with the learned potential PET-MAD choosing the steps, 2 runs (83 to 84 atoms): 66 to 300 s each on 16 vCPUs (AMD EPYC).", "r²SCAN+rVV10 single point in our DFT code, with a search for lower electronic states, 4 runs (83 to 85 atoms): 258 to 8,665 s each on 16 vCPUs (AMD EPYC, Intel Xeon).", "r²SCAN+rVV10 relaxation of a molecule in our DFT code, with the learned potential PET-MAD choosing the steps, 2 runs (1 to 2 atoms): 18 to 79 s each on 8 vCPUs (AMD EPYC).", "r²SCAN+rVV10 single point of a molecule in our DFT code, with a search for lower electronic states, 2 runs (1 to 2 atoms): 31 to 112 s each on 8 vCPUs (AMD EPYC, Intel Xeon).", "r²SCAN+rVV10 search for saddles and their ends in our DFT code, with the learned potential PET-MAD choosing the steps (85 atoms): 6,065 s on 16 vCPUs (Intel Xeon).", "rev-vdW-DF2 single point of a molecule in our DFT code, with a search for lower electronic states, 2 runs (1 to 2 atoms): 10 to 89 s each on 8 vCPUs (AMD EPYC).", "RPBE single point of a molecule in our DFT code, with a search for lower electronic states, 2 runs (1 to 2 atoms): 6 to 29 s each on 8 vCPUs (AMD EPYC).", "HSE06-D3(BJ) single point of a molecule in our DFT code, with a search for lower electronic states, 2 runs (1 to 2 atoms): 10 to 28 s each on 8 vCPUs (AMD EPYC).", "rev-vdW-DF2 single point in our DFT code, with a search for lower electronic states (84 atoms): 66 s on 16 vCPUs (AMD EPYC).", "RPBE single point in our DFT code, with a search for lower electronic states (84 atoms): 137 s on 16 vCPUs (Intel Xeon).", "HSE06-D3(BJ) single point in our DFT code, with a search for lower electronic states (84 atoms): 19 s on one H200.", "rev-vdW-DF2 single points on 2 structures in our DFT code, with a search for lower electronic states (85 atoms): 465 s on 16 vCPUs (Intel Xeon).", "RPBE single points on 2 structures in our DFT code, with a search for lower electronic states (85 atoms): 393 s on 16 vCPUs (AMD EPYC).", "HSE06-D3(BJ) single points on 2 structures in our DFT code, with a search for lower electronic states (85 atoms): 45 s on one H100.", "r²SCAN+rVV10 force constants by finite differences in our DFT code, 3 runs (83 to 85 atoms): 658 to 2,650 s each on 16 vCPUs (AMD EPYC, Intel Xeon).", "r²SCAN+rVV10 force constants by finite differences in our DFT code, 2 runs (1 to 2 atoms): 20 to 75 s each on 8 vCPUs (AMD EPYC).", "single points of a molecule or a capped cluster in HSE06-D3(BJ), ωB97M-V, r²SCAN+rVV10, in a triple-zeta basis, in our DFT code, 5 runs (1 to 15 atoms): 3 to 31 s each on 8 vCPUs (AMD EPYC, AMD EPYC 9755, Intel Xeon).", "CCSD(T) of a molecule or a capped cluster in a triple-zeta basis, with MP2 in a quadruple-zeta one, in our DFT code, 3 runs (13 to 15 atoms): 47 to 429 s each on 16 vCPUs (AMD EPYC, Intel Xeon).", "CCSD(T) of a molecule or a capped cluster in a triple-zeta basis, with MP2 in a quadruple-zeta one, in our DFT code, 2 runs (1 to 2 atoms): 5 to 6 s each on 8 vCPUs (AMD EPYC, Intel Xeon)."]}